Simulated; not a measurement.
{"formula": "WMoF6", "space_group": "R-3", "property": "electric field gradients and quadrupole couplings", "method": {"name": "r²SCAN+U (U = 3 eV on W and 2.7 eV on Mo)", "program": "dft", "known_error": "In our tests on 74 crystals, none a known magnet or with a U, 83 quadrupole couplings lay typically 10% from the measured ones, but small ones can be far off, and in four salts with nearly degenerate d orbitals Fe's Mössbauer splittings were mostly 1.6 to 3 times too large."}, "notes": ["The gradients are for atoms at rest. Vzz is the tensor's principal value of largest size. A coupling is the size of eQVzz/h, for the isotope's tabulated quadrupole moment Q (Stone, IAEA, INDC(NDS)-0833, 2021).", "Spin–orbit coupling is left out, which can move the gradients at and beside W. In our tests it moved some heavy elements' by next to nothing, and Bi's in Bi₂Se₃ by over half.", "We haven't compared a gradient at W with measurement, so the known error doesn't cover it.", "The gradients are those of the magnetic state, whose order, uneven filling of the orbitals or slight distortion can give a site a gradient or an asymmetry that the structure's symmetry forbids. Where it makes a site's atoms differ, the largest is given. An NQR line leaves out the hyperfine field of that order, which would split it.", "The remaining notes are on the crystal's structure and ground state.", "The gap in r²SCAN+U may be too narrow, but a U on Mo or W can also open a gap in a crystal that is really a metal.", "The magnetic orders were compared without spin–orbit coupling, which is strong on W, and can change which is lowest.", "r²SCAN+U can choose the wrong magnetic order, or give one to a crystal that really has none."], "values": {"sites": {"W": {"Vzz_1e21_V_per_m2": -3.78, "asymmetry": 0.0}, "Mo": {"Vzz_1e21_V_per_m2": -1.24, "asymmetry": 0.0, "Vzz_axis": "along c", "isotope": "95Mo", "quadrupole_coupling_size_MHz": 0.659, "highest_NQR_line_MHz": 0.198}, "F": {"Vzz_1e21_V_per_m2": 11.7, "asymmetry": 0.28}}}, "structure": {"cell": {"a": 5.159, "c": 14.804}, "sites": [["W", "3a", 0, 0, 0], ["Mo", "3b", 0, 0, 0.5], ["F", "18f", -0.0006, 0.3571, 0.2493]], "relaxed_in": "r²SCAN+U (U = 3 eV on W and 2.7 eV on Mo)", "starting_structure": "a calculated one from the Alexandria database"}, "ground_state": {"method": "r²SCAN+U", "program": "dft", "energy_above_hull_meV_per_atom": 0, "magnetic_order": "ferrimagnetic"}, "notes_on_the_results": {"notes": ["By Löwdin's projections, Mo's d orbitals hold 4.03 electrons, and dxy + dx²−y² − (dxz + dyz)/2 − dz² is +0.02, with z along the axis of Vzz. These counts move charge from anions to cations, so they compare only between sites with like neighbours, and to about 0.03 electron. A positive imbalance makes Vzz more positive, but uneven p orbitals, which aren't counted, often outweigh it."]}, "run_times": {"this_property": ["r²SCAN+U single point with electric field gradients (8 atoms, 7×7×7 k-mesh, spin-polarised): 23 s on 4 vCPUs (AMD EPYC).", "r²SCAN+U single point (8 atoms, 7×7×7 k-mesh, spin-polarised): 22 s on 4 vCPUs (AMD EPYC).", "Together these used 3.0 vCPU-minutes."]}}